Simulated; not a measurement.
{"formula": "NiCo2O6", "space_group": "C2/m", "property": "one free layer's structure and bands, and the energy to peel it off the crystal", "method": {"name": "r²SCAN+U+rVV10 (U = 2.4 eV on Ni and 2.3 eV on Co), with HSE06 for the gap that is marked so", "program": "dft", "known_error": "Layers with moments or a Hubbard U are all but untested against measurement, and in our tests of r²SCAN+rVV10 on others its exfoliation energies lay within the wide scatter of measurements for three crystals and 35% under the one measurement for a fourth, the gaps of 11 monolayers were on average a fifth narrower than tunnelling spectra give on a substrate (which itself narrows them), and the ionisation energies of three dichalcogenides were within 0.15 eV of the usual values on a substrate, so that with the narrow gaps their affinities came out 0.4 to 0.6 eV too large, while wide-gap BN's ionisation energy was 1.5 eV too small. Those tests were all without HSE06."}, "notes": ["The gap is called direct or indirect in the zone of the layer's magnetic cell.", "Here k is in the reciprocal vectors of the layer's cell.", "The layer's gap and levels depend on the Hubbard U, and on the program: in our tests on three such layers, two programs' gaps differed by 0.03 to 0.5 eV.", "The layer's values leave out spin–orbit coupling.", "The free layer keeps the order of spins that it has within the crystal, and no other was tried.", "The shortest contact between the crystal's layers is O–O.", "The layer was relaxed with about 14 Å of vacuum between its images, keeping its symmetry, and wasn't tested for distortions or unstable vibrations. Its cell is converged to about 0.3% by its stress, with any steps made between relaxations in fixed cells.", "The space group and the ground state are the bulk crystal's, as are the sizes of the errors in the later notes, though their warnings about the method hold for the layer too.", "The remaining notes are on the crystal's structure and ground state.", "In our tests on oxides, the gap in r²SCAN with a U missed measured ones by 0.5 eV on average, and was about as often too wide as too narrow.", "r²SCAN+U+rVV10 can choose the wrong magnetic order, or give one to a crystal that really has none."], "caution": "Some of these results are doubtful; see the notes after them.", "values": {"exfoliation_energy_meV_per_Å2": 22.5, "exfoliation_energy_meV_per_atom": 51, "layer_band_gap_eV": 1.66, "layer_gap_is_direct": false, "layer_least_direct_gap_eV": 1.79, "layer_valence_top_at": "a point near k = (0.33, 0.11)", "layer_conduction_bottom_at": "k = (0, 0.5)", "layer_band_gap_hse06_eV": 2.62, "layer_ionisation_energy_eV": 8.81, "layer_electron_affinity_eV": 7.14, "layer_magnetic_order": "antiferromagnetic", "layer_thickness_between_outermost_nuclei_Å": 1.88, "layer_strain_when_freed_percent": -0.2, "layer_spacing_in_the_crystal_Å": 4.37, "shortest_contact_between_layers_Å": 2.97}, "structure": {"free_layer": {"layer_group_in_its_standard_setting": "c2/m11", "cell": {"a": 5.578, "b": 7.388, "gamma": 101.06}, "columns": ["element", "x", "y", "height_Å", "moment_within_its_sphere_μB"], "atoms": [["Ni", 0.0, 0.0, 0.0, 0.0], ["Ni", 0.5, 0.0, 0.0, 0.0], ["Co", 0.3338, 0.3328, -0.004, -1.02], ["Co", 0.8338, 0.3328, -0.004, 1.02], ["Co", 0.1662, 0.6672, 0.004, 1.02], ["Co", 0.6662, 0.6672, 0.004, -1.02], ["O", 0.278, 0.1096, -0.94, 0.03], ["O", 0.778, 0.1096, -0.94, -0.03], ["O", 0.1117, 0.4446, -0.938, -0.02], ["O", 0.6117, 0.4446, -0.938, 0.02], ["O", 0.4441, 0.779, -0.928, 0.01], ["O", 0.944, 0.779, -0.928, -0.01], ["O", 0.0559, 0.221, 0.928, -0.01], ["O", 0.556, 0.221, 0.928, 0.01], ["O", 0.3883, 0.5554, 0.938, 0.02], ["O", 0.8883, 0.5554, 0.938, -0.02], ["O", 0.222, 0.8904, 0.94, -0.03], ["O", 0.722, 0.8904, 0.94, 0.03]], "relaxed_in": "r²SCAN+U+rVV10 (U = 2.4 eV on Ni and 2.3 eV on Co)"}, "bulk_crystal": {"cell": {"a": 11.899, "b": 2.794, "c": 5.43, "beta": 100.81}, "sites": [["Ni", "2a", 0, 0, 0], ["Co", "4i", 0.3338, 0, 0.6668], ["O", "4i", 0.1575, 0, 0.1032], ["O", "4i", 0.1748, 0, 0.5633], ["O", "4i", 0.4928, 0, 0.7712]], "relaxed_in": "r²SCAN+U+rVV10 (U = 2.4 eV on Ni and 2.3 eV on Co)", "starting_structure": "a calculated one from the Materials Project"}}, "ground_state": {"method": "r²SCAN+U+rVV10", "program": "dft", "energy_above_hull_meV_per_atom": 185, "magnetic_order": "antiferromagnetic"}, "notes_on_the_results": {"notes": ["Where the edges lie is less sure than the gap, since other valleys may come close.", "In HSE06, by the DFT code, at the same positions and without spin–orbit coupling, the layer's gap is 2.62 eV. If this gap lies between the filled and the empty d levels of Ni, HSE06 may overstate it, since in pyrite it sets such levels over 1 eV farther apart than GW does (Zhang and Jiang, 2021, Front. Chem. 9, 747972). The crystal's gap in HSE06 is 2.27 eV.", "The cell given is the layer's magnetic one, with 2 times the area of its chemical cell.", "Its electrons with a Hubbard U keep the orbitals that they fill in the crystal."]}, "run_times": {"this_property": ["r²SCAN+U+rVV10 single point, 9 runs (18 atoms, spin-polarised): from 10 s (84 k-points) to 17 s (12 k-points, cell with vacuum) on 16 vCPUs (AMD EPYC), summing to 1.9 min.", "r²SCAN+U+rVV10 relaxation in a fixed cell, 5 runs (18 atoms, 12 k-points, spin-polarised, cell with vacuum, 4 steps): 13 to 24 s each on 16 vCPUs (AMD EPYC), summing to 1.7 min.", "r²SCAN+U+rVV10 single point with band energies, 3 runs (18 atoms, 12 k-points, spin-polarised, cell with vacuum): from 25 s (bands at 15 k-points) to 84 s (bands at 68 k-points) on 16 vCPUs (AMD EPYC), summing to 3.0 min.", "HSE06 single point with band energies (18 atoms, 12 k-points, bands at 5 k-points, spin-polarised, cell with vacuum): 49 s on 32 vCPUs (AMD EPYC).", "HSE06 single point with band energies (18 atoms, 48 k-points, bands at 5 k-points, spin-polarised): 46 s on 16 vCPUs (AMD EPYC).", "Together these used 2.4 vCPU-hours."]}}